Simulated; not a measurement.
{"formula": "YSeF", "space_group": "R-3m", "property": "Bader charges", "method": {"name": "r²SCAN, with Bader's analysis of the density", "program": "our DFT code", "known_error": "In our tests on over 100 crystals, our DFT code's and VASP's mean charges of an element differed by 0.01 e in the median, and by about 0.3 e at most, in perchlorates, where our DFT code's match a calculation with all the electrons."}, "notes": ["Sites are numbered by element in the order of the structure's list, and are given only where an element's atoms differ by 0.05 e or more.", "A Bader charge is not an oxidation state: in a salt it's usually smaller, and in an alloy it also counts how the atoms share the space.", "Our own script averages the atoms' charges, and gives any maximum of the density on a bond between two like atoms of a non-metal or metalloid to those atoms.", "The remaining notes are on the crystal's structure and ground state.", "The gap in r²SCAN is typically 20 to 30% too narrow, by our tests."], "caution": "The crystal's structure or ground state is in some doubt; see the notes after the results.", "structure": {"cell": {"a": 4.054, "c": 26.816}, "sites": [["Y", "3a", 0, 0, 0], ["Y", "3b", 0, 0, 0.5], ["Se", "6c", 0, 0, 0.107], ["F", "6c", 0, 0, 0.3226]], "relaxed_in": "r²SCAN", "starting_structure": "a calculated one from the Open Quantum Materials Database"}, "values": {"mean_charges_e": {"Y": 2.14, "Se": -1.32, "F": -0.83}, "charges_of_unlike_sites_e": {"Y1": 2.32, "Y2": 1.97}, "mean_basin_volumes_Å3": {"Y": 14.0, "Se": 35.8, "F": 13.7}}, "ground_state": {"method": "r²SCAN", "program": "our DFT code", "energy_above_hull_meV_per_atom": 35, "magnetic_order": "none"}, "notes_on_the_results": {"notes": ["The remaining notes are on the crystal's structure and ground state.", "Another structure of this formula, one from the Materials Project in space group P2_1/m, lies 23 meV per atom below the crystal."]}, "run_times": {"this_property": ["Our DFT code, r²SCAN single point with Bader charges (6 atoms, 392 k-points): 12 s on 4 vCPUs (Intel Xeon)."]}}